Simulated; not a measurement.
{"formula": "Ag2In2Se3S", "space_group": "C2", "property": "point defect", "of": {"defect": "Se vacancy", "site": ["Se", "4c", 0.2403, 0.2386, 0.2365]}, "method": {"name": "DD-RSH-CAM supercell at one k-point, with the atoms held where r²SCAN+rVV10 left them after a search in PBEsol, and corrected for its size", "program": "VASP 6.6.1, with our DFT code for the band gap and the permittivities, and pydefect 0.10.1 for the correction", "known_error": "Seven anion vacancies' levels were 0.2 eV from measured ones on average."}, "notes": ["Charges from +2 to −2 were calculated, in a supercell of 48 atoms whose images lie 11.3 Å apart. There, at one mean-value k-point, away from Γ, VASP relaxed 14 defect structures with PBEsol, and then, with r²SCAN+rVV10, the best at each charge that the defect held. A relaxation stops, often at its first step in the second functional, once it is predicted to gain under 4 meV more in the first or 8 meV in the second, and that gain is counted. One that runs out of steps may have up to 50 meV left. The size correction (after Kumagai and Oba) uses a static permittivity of 10.5 to 11.5 by axis. Of two sites it is on the one that is lowest at a charge of +2, by 0.15 eV in PBEsol. Its other charges were started only there, and on another site its levels may differ.", "Only the nearest neighbours are listed, so longer bonds may be left out.", "The remaining notes are on the crystal's structure and ground state.", "r²SCAN+rVV10 puts Cu's and Ag's filled d levels too high, so such a compound's gap is typically 0.6 to 1.1 eV too narrow, and can close."], "values": {"host_band_gap_eV": 1.55, "stable_charges": [2, 0], "transition_levels": [{"charges": "+2/0", "above_valence_band_eV": 0.54, "below_conduction_band_eV": 1.0}]}, "structure": {"cell": {"a": 13.032, "b": 6.131, "c": 5.966, "beta": 117.44}, "sites": [["Ag", "4c", 0.1118, 0, 0.8065], ["In", "4c", 0.1266, 0.5084, 0.3721], ["Se", "2a", 0, 0.7637, 0], ["Se", "4c", 0.2403, 0.2386, 0.2365], ["S", "2b", 0, 0.292, 0.5]], "relaxed_in": "r²SCAN+rVV10", "starting_structure": "a calculated one, made by putting other elements into a structure from the Materials Project or the Crystallography Open Database and relaxing it with the learned potential PET-OMat"}, "ground_state": {"method": "r²SCAN+rVV10", "program": "our DFT code", "energy_above_hull_meV_per_atom": 2, "magnetic_order": "none"}, "notes_on_the_results": {"notes": ["VASP then ran DD-RSH-CAM on five of the defect's structures and on the perfect cell, with the atoms held. Those are the states that were stable in r²SCAN or might become so, and the hybrid hasn't tested any other charge. The valence-band top is the perfect cell's highest level, moved by r²SCAN's step from its k-point to the true top, and the gap of 1.5 eV is DD-RSH-CAM's by our DFT code. DD-RSH-CAM's share of exact exchange falls from 100% at short range to 13% at long range, which is the inverse of the crystal's electronic permittivity, and is half way between at 0.4 Å.", "As the Fermi level rises through the gap, the defect's charge goes from +2 to 0. (+2/0) lies 0.54 eV above the valence-band top and 1.00 eV below the conduction-band bottom. It takes more than one electron at once (negative U), and there the charge +1 lies at most 0.54 eV higher (as 0 with a free hole). No negative state was found to be stable in the gap (though the crossing (0/−1) lies only 0.08 eV inside the conduction band).", "Counting from the valence-band top, the study from r²SCAN+rVV10's energies, in HSE06's gap of 1.2 eV, has (+2/0) at 0.12 eV. That puts (+2/0) 1.04 eV below HSE06's conduction-band bottom.", "At a charge of +2, one In atom nearby moves 1.0 Å away from the site, and then has 1 S at 2.44 Å and 2 Se at 2.53 Å, while one other In atom moves 0.8 Å away from the site. At a charge of 0, one Ag atom nearby moves 1.2 Å towards the site, and then has 1 S at 2.62 Å, 2 Se at 2.81 to 2.91 Å, 1 Ag at 2.84 Å and 2 In at 3.02 to 3.10 Å, while one other Ag atom moves 0.8 Å towards the site."]}, "run_times": {"this_property": ["Our DFT code, r²SCAN DFPT permittivity and Born charges with their ground state (8 atoms, 200 k-points, further k-points of its own for the field's response): 90 s on 16 vCPUs (AMD EPYC).", "Our DFT code, RPA@r²SCAN dielectric matrix at one q-point with its ground state (8 atoms, 4 k-points, 883 empty bands, 150 eV screening cutoff): 19 s on 16 vCPUs (AMD EPYC).", "Our DFT code, DD-RSH-CAM single point (8 atoms, 75 k-points): 88 s on 16 vCPUs (AMD EPYC).", "Our DFT code, r²SCAN single point, 2 runs (8 atoms): 6 s (50 k-points) and 24 s (200 k-points) on 4 vCPUs (AMD EPYC).", "Our DFT code, r²SCAN single point with band energies (8 atoms, 135 k-points, bands at 179 k-points): 15 s on 16 vCPUs (AMD EPYC).", "Our DFT code, r²SCAN single point with band energies, 2 runs (8 atoms): 18 s (135 k-points, bands at 5 k-points) and 23 s (5×5×5 k-mesh, bands at 4 k-points) on 4 vCPUs (AMD EPYC).", "Our DFT code, HSE06 single point (8 atoms, 75 k-points): 78 s on 16 vCPUs (AMD EPYC).", "Our DFT code, r²SCAN DFPT Γ-point phonons, permittivity and Born charges with their ground state (8 atoms, 200 k-points, further k-points of its own for the field's response): 2.3 min on 16 vCPUs (AMD EPYC).", "pydefect, finite-size charge corrections, 21 runs: 2 to 3 s each on 4 vCPUs (AMD EPYC), summing to 55 s.", "Its runs, timed or not, include those on the perfect crystal, and the semilocal search for the defect's structures."]}}